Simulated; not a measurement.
{"formula": "CsCl", "space_group": "Pm-3m", "property": "the gap in a hybrid that is tuned to an exact condition in this crystal", "method": {"name": "an optimally tuned hybrid, starting from the crystal as relaxed in r²SCAN+rVV10", "program": "Our DFT code; Quantum ESPRESSO 7.5 and the patched development version 8.0dev_s227 for the tuning; Wannier90 4.0.3", "run_in": "an optimally tuned hybrid with spin–orbit coupling", "in_general": "It is a PBE-based variant of Wing et al.'s hybrid (arXiv:2012.03278). Exact exchange has a share 1/ε∞ at long range. At short range it is tuned until removing an electron from a valence Wannier function costs its level's depth. Elements beyond Ni bring spin–orbit coupling. On 16 simple solids' measured cells, ours missed measured gaps by 0.13 eV on average, 0.4 at worst, allowing for omitted zero-point motion. Quantum ESPRESSO gives the energies, Wannier90 the function, pydefect the images' term and our DFT code the bands. Our own scripts find the share and the function's level and spread, and take spin–orbit coupling and off-mesh edges from a simpler hybrid.", "caveats": ["With r²SCAN's permittivity in place of a hybrid's, this version's gaps lay 0.1 eV under the published method's on average in 16 solids, and 0.3 eV under at most."]}, "notes": ["The crystal as relaxed in r²SCAN+rVV10 was calculated, with no atom moved, in a hybrid based on PBE whose share of exact exchange changes smoothly with the distance between electrons, from one value to another, and is half-way at 1.3 Å. That distance, set by a range parameter of 0.2 per bohr, is held fixed. Quantum ESPRESSO and Wannier90 tuned the share, and our DFT code gave the bands.", "The share at short range was tuned on a Wannier function of the topmost isolated valence bands (3 per formula unit), the one whose mean level was highest in a first trial. Its centre is at Cl, and its spread is 2.03 Å².", "This is the gap of a rigid lattice. Zero-point motion narrows MgO's by 0.5 eV and LiF's by 1.2 (Miglio et al., arXiv:2011.12765; Engel et al., arXiv:2205.04265)."], "structure": {"cell": {"a": 4.085}, "sites": [["Cs", "1a", 0, 0, 0], ["Cl", "1b", 0.5, 0.5, 0.5]], "relaxed_in": "r²SCAN+rVV10", "starting_structure": "a measured one from the Crystallography Open Database"}, "values": {"band_gap_by_the_optimally_tuned_hybrid_in_eV": 8.58, "excess_of_the_least_direct_gap_over_the_band_gap_by_the_optimally_tuned_hybrid_in_eV": 0, "tuned_share_of_exact_exchange_at_short_range_in_%": 46.3, "spread_of_the_Wannier_function_that_it's_tuned_on_in_Å²": 2.03}, "notes_on_the_results": {"notes": ["At long range the share is 36.1%, the inverse of the electronic permittivity, which by perturbation theory in r²SCAN is 2.77.", "In exact theory, taking an electron out of the highest filled level costs just that level's depth. A solid's bands are too spread out to show whether a hybrid obeys this, so it is asked of the function. In a cell of 24 atoms, with 0.80 eV added for the hole's periodic images, taking the electron out cost 0.34 eV more than the depth at a share of 34%, and 0.07 eV less than the depth at a share of 49%. A straight line through those gives the tuned share, 46.3%. An error of a tenth in the images' term would move that by 2.9 points.", "Band gap in the tuned hybrid, with spin–orbit coupling: 8.58 eV, direct, at Γ. Without the coupling the band gap is 8.67 eV."]}, "run_times": {"this_calculation": ["Our DFT code, r²SCAN DFPT permittivity and Born charges with their ground state (2 atoms, 128 k-points, 128-point k-mesh for the field's response in a reduced basis): 45 s on 4 vCPUs (Intel Xeon).", "pydefect, image-charge correction: 1 s on 4 vCPUs (AMD EPYC).", "Our DFT code, PBE-based global hybrid single point with band energies (2 atoms, 5×5×5 k-mesh, bands at 4 k-points): 31 s on 16 vCPUs (AMD EPYC).", "Our DFT code, range-separated hybrid single point (2 atoms, 5×5×5 k-mesh): 4 s on 16 vCPUs (Intel Xeon).", "Our DFT code, r²SCAN+SOC single point with band energies (2 atoms, 5×5×5 k-mesh, with a search for the band edges over many further k-points): 6 s on 4 vCPUs (Intel Xeon).", "Our DFT code, PBE-based global hybrid+SOC single point (2 atoms, 5×5×5 k-mesh): 13 s on 16 vCPUs (Intel Xeon)."]}}